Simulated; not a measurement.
{"step": "CHCCHCHC* → CHCHC* + CHC*", "face": "ε-TaN(10-11)", "about": "Part of a network of reactions for the thermal atomic layer deposition of TaN on itself. The slab was cut from the crystal at rev-vdW-DF2's lattice (a = 5.210, c = 2.913 Å), and is 9.2 Å thick, with its lowest 58% of atoms held and N outermost. In rev-vdW-DF2 it had the lowest surface energy of 12 endings with the film's own formula, of 4 low-index faces that aren't polar, each in its smallest cell. In rev-vdW-DF2's tests of this slab with Cl, CO and an adatom, a finer k-mesh than the energies' moved an energy of adsorption by up to 0.02 eV (0.7%), a wider cell (where the site was the same) by 0.006 eV (0.3%), and more held layers by 0.03 eV (1.1%), where the percentages are of those energies' mean size. Vibrations are taken on a rigid slab, so by the reduced mass the stretch of a bond to one of its N, other than H's, can be a quarter or more too low. The film is taken to be this form of the crystal, though it may grow in another, or be amorphous.", "method": "Plane-wave PAW DFT in our DFT code. rev-vdW-DF2 made the structures and vibrations, from starts that learned potentials proposed, and r²SCAN+rVV10, optB88-vdW and RPBE are single points on those structures. optB88-vdW is close kin to rev-vdW-DF2, so their agreement shows little, and RPBE has no dispersion, so it binds large fragments too weakly. A star marks what is adsorbed. Each fragment is alone in its cell on a clean face, where a film that grows is crowded and rough. Energies are electronic, with no zero-point energy unless they say so. The slab is Ta48N48, with its lowest 56 atoms held, in a cell of 1.12 nm² by 25 Å, with a dipole correction. Its k-mesh is 2×2 shifted for structures and 3×3 shifted for energies, which are extrapolated from a Gaussian smearing of 0.2 eV. Each energy had a search for lower electronic states. rev-vdW-DF2's also tested for a magnet, and the other methods have spin only where it found one. Wavenumbers are with the slab held still, so by the reduced mass the stretch of a bond to one of its atoms is too low, by up to about half where that atom is much the lighter. Reactants and products are each at their lowest found, and apart, from runs that aren't among those timed here. Atoms count as bonded within 1.22 times the sum of their covalent radii plus 0.1 Å, and hollows of different stacking aren't told apart.", "search": "The learned potential PET-MAD began 18 scans and 40 guesses with the bonds half made, and refined the lowest, which it also tried at 24 other places. Another learned potential climbed from 32 copies of the lowest tops. A second search began from a low pose of CHCCHCHC* that DFT had relaxed, and DFT also tried pulling that apart. DFT tried 1 of the lowest paths, and a lower one may exist. Moves between sites and conformers are taken to be faster than the step. One calculator jumped between all these structures, which is the likely cause of any warning on its trajectory's energy.", "known_errors": ["Against 15 barriers of small molecules on Ru, Rh, Ir and NiAl, derived from measurements (three are those of functionals that match molecular beams, one of them RPBE), the mean absolute error was 0.41 eV (46% of the mean size) in rev-vdW-DF2, 0.50 (55%) in r²SCAN+rVV10, 0.35 (39%) in optB88-vdW and 0.16 (18%) in RPBE. On average rev-vdW-DF2 put the 7 from the gas 0.56 eV (77%) too low, the 5 splittings on the surface 0.29 eV (31%) too low and the 3 recombinations 0.28 eV (22%) too high. In rev-vdW-DF2, 29 differences between them of over 0.2 eV (0.87 on average) were 58% off, and 86% had the right sign. So rev-vdW-DF2 missed our pass mark (0.2 eV and 25%, with differences under 50% off and 85% right in sign). RPBE met it. Trends between faces are barely tested. No measured case had a halogen, a precursor or a large ligand, or was on Mo or a silicide.", "A random 162 steps were searched again on PET-MAD alone, about three times as hard and from another seed. In rev-vdW-DF2 its top was over 0.1 eV lower (about 14% of a typical barrier) in 24, and that much higher in 11. Only 10 of the lower ones were converged saddles that lead to the products, and those were at most 0.5 eV lower.", "As a test of the program alone, VASP made r²SCAN+rVV10 single points on the same structures for 1099 steps of smaller fragments without spin. Its barriers differed from our DFT code's by a mean 0.004 eV (0.6% of their mean size), and by at most 0.03."], "outcome": "The top is a saddle that was converged on DFT's forces, with a negative curvature along its mode. DFT relaxations from its two sides gave the structures before and after it. Those could stop at 0.05 eV/Å, so either may be a shelf and no true minimum.", "top_above_the_reactants_eV": {"rev-vdW-DF2": 1.23, "r²SCAN+rVV10": 1.29, "optB88-vdW": 1.34, "RPBE": 1.4, "range": "0.17 eV, 13% of their mean size (0.11 eV without RPBE)"}, "reaction_energy_eV": {"rev-vdW-DF2": -0.2, "r²SCAN+rVV10": -0.31, "optB88-vdW": -0.1, "RPBE": -0.01, "range": "0.30 eV, 194% of their mean size (0.21 eV without RPBE)", "signs": "too near zero to tell"}, "rates": {"about": "By transition-state theory, at kT/h over the highest in free energy of the top and the two sides, with no tunnelling, diffusion or count of equivalent paths. Where two fragments meet, a constant is per site, and is to be multiplied by both coverages. The adsorbate's atoms vibrate harmonically on a rigid slab, with imaginary modes and those under 50 cm⁻¹ raised to that, which understates the entropy of what is loosely bound.", "°C": [200, 300, 400], "forward": {"rev-vdW-DF2_zero_point_change_to_the_top_eV": -0.03, "rev-vdW-DF2_prefactor_over_the_top_at_300_°C_per_s": "4.4e+12", "log10_rate_constant_per_s": {"rev-vdW-DF2": [-0.1, 2.1, 3.7], "r²SCAN+rVV10": [-0.8, 1.6, 3.3], "optB88-vdW": [-1.4, 1.1, 2.9], "RPBE": [-2.0, 0.6, 2.4], "range": [1.9, 1.5, 1.3], "range_without_RPBE": [1.3, 1.0, 0.8]}}, "backward": {"rev-vdW-DF2_zero_point_change_to_the_top_eV": 0.02, "rev-vdW-DF2_prefactor_over_the_top_at_300_°C_per_s": "7.8e+12", "log10_rate_constant_per_s": {"rev-vdW-DF2": [-2.5, 0.2, 2.1], "r²SCAN+rVV10": [-4.3, -1.3, 0.8], "optB88-vdW": [-2.6, 0.1, 2.0], "RPBE": [-2.3, 0.4, 2.2], "range": [2.0, 1.7, 1.4], "range_without_RPBE": [1.8, 1.5, 1.3]}}}, "in_rev-vdW-DF2": {"apart": {"CHCCHCHC*": "C to 2 Ta; C to 1 Ta (×2); C to 3 Ta (×2)", "CHC*": "C to 3 Ta (×2)", "CHCHC*": "C to 1 N and 2 Ta; C to 2 Ta (×2)"}, "along_the_path": {"before": {"eV_against_the_top_on_the_structures_mesh": -0.08, "parting_C4–C6_Å": 1.63, "bonded": "C to 2 Ta; C to 1 Ta; C to 1 N and 1 Ta; C to 3 Ta (×2)"}, "top": {"eV_against_the_top_on_the_structures_mesh": 0.0, "parting_C4–C6_Å": 1.93, "bonded": "C to 2 Ta; C to 1 Ta; C to 1 N and 1 Ta; C to 3 Ta (×2)"}, "after": {"eV_against_the_top_on_the_structures_mesh": -0.95, "parting_C4–C6_Å": 2.97, "bonded": "C to 3 Ta (×3); C to 1 Ta; C to 1 N and 1 Ta"}}, "at_the_top": {"bonds_to_the_slab_Å": {"C1–Ta(s)": [2.12, 2.18], "C2–Ta(s)": [2.38], "C4–N(s)": [1.42], "C4–Ta(s)": [2.28], "C6–Ta(s)": [2.16, 2.31, 2.33], "C7–Ta(s)": [2.17, 2.44, 2.75]}, "own_bonds_Å": {"C1–C2": 1.37, "C2–H3": 1.1, "C2–C4": 1.52, "C4–H5": 1.1, "C6–C7": 1.4, "C7–H8": 1.11}, "bader_charge_e": -2.03, "bader_charges_e": {"C1": -0.82, "C2": -0.14, "H3": 0.05, "C4": 0.25, "H5": 0.07, "C6": -0.81, "C7": -0.67, "H8": 0.04}, "work_function_eV": {"clean": 4.28, "with_it": 3.92}, "d_band_centre_of_the_bonded_atoms_when_clean_eV": 0.94, "largest_move_of_a_slab_atom_Å": 0.32, "wavenumbers_cm-1": "286i 214 231 344 365 413 461 488 496 529 598 699 787 823 906 977 1028 1163 1204 1238 1389 2894 2974 3004", "structure_Å": "C1 0.00 0.00 0.62; C2 -0.08 0.95 1.60; H3 -0.50 0.79 2.61; C4 0.30 2.39 1.28; H5 0.43 3.04 2.15; C6 -0.99 3.56 0.45; C7 -0.72 4.91 0.74; H8 -0.28 5.17 1.73; Ta(s) 0.48 -1.09 -1.13; Ta(s) -0.85 1.64 -0.54; N(s) 1.20 2.52 0.18; Ta(s) 0.56 4.14 -1.19; Ta(s) -2.88 4.11 -0.76; Ta(s) -0.73 6.67 -0.52"}}, "run_times": ["a search for a fragment's poses with the learned potential PET-MAD (104 atoms): 677 s on 16 vCPUs (AMD EPYC).", "a search for a step's saddles with the learned potential PET-MAD, 2 runs (104 atoms): 595 to 688 s each on 16 vCPUs (AMD EPYC, Intel Xeon).", "rev-vdW-DF2 search for a saddle and its ends in our DFT code, with the learned potential PET-MAD choosing the steps, 3 runs (104 atoms): 928 to 2,374 s each on 16 vCPUs (AMD EPYC).", "rev-vdW-DF2 relaxation of a slab in our DFT code (96 atoms): 72 s on 16 vCPUs (AMD EPYC).", "rev-vdW-DF2 single point on a slab in our DFT code, with a search for lower electronic states, 3 runs (96 to 104 atoms): 51 to 1,028 s each on 16 vCPUs (AMD EPYC, Intel Xeon).", "r²SCAN+rVV10 single point on a slab in our DFT code, with a search for lower electronic states, 2 runs (96 to 104 atoms): 428 to 514 s each on 16 vCPUs (Intel Xeon).", "optB88-vdW single point on a slab in our DFT code, with a search for lower electronic states, 2 runs (96 to 104 atoms): 78 to 110 s each on 16 vCPUs (AMD EPYC).", "RPBE single point on a slab in our DFT code, with a search for lower electronic states, 2 runs (96 to 104 atoms): 85 to 153 s each on 16 vCPUs (AMD EPYC, Intel Xeon).", "searches for saddles and their ends with a learned potential, and not DFT (104 atoms): 30 s on one shared H100.", "rev-vdW-DF2 force constants of an adsorbate by finite differences in our DFT code, 2 runs (104 atoms): 770 to 1,835 s each on 16 vCPUs (AMD EPYC, Intel Xeon)."]}